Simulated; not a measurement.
{"formula": "Na2CeMnS4", "space_group": "Imma", "property": "magnetic ordering temperature, exchange couplings and magnons", "method": {"name": "r²SCAN fit to collinear orders' energies, with a classical Monte Carlo", "program": "The DFT code and UppASD 6.0.2", "known_error": "On insulators in our tests, it came within a quarter of the measured ordering temperature for 8 of 17, and was mostly too high."}, "notes": ["The couplings are from the energies of collinear orders, with the relaxed crystal held. 10 runs were made, in cells of up to 32 atoms. The k-meshes have 30 to 72 points.", "The Curie–Weiss temperature is much rougher than an ordering temperature, and can have the wrong sign where couplings compete.", "With the same couplings, quantum spins S would have mean-field and Curie–Weiss temperatures (S + 1)/S times as large as these classical ones.", "For Cr, Mn, Fe and Ni, r²SCAN's couplings are about 1.2 to 2.2 times too strong (judging by Alaei et al., arXiv:2504.15764). Classical spins order too low, which partly hides that in the temperature.", "The remaining notes are on the crystal's structure and ground state.", "r²SCAN leaves the 4f electron of trivalent Ce at the Fermi level, which can make an insulator a metal. A partly filled 4f shell has several states in r²SCAN, and a calculation can end in one that is up to 0.1 eV per atom above the lowest.", "r²SCAN can choose the wrong magnetic order, or give one to a crystal that really has none."], "caution": "Some of these results are doubtful; see the notes after them.", "values": {"neel_temperature_K": null}, "structure": {"cell": {"a": 7.72, "b": 8.07, "c": 11.03}, "sites": [["Na", "4a", 0, 0, 0], ["Na", "4c", 0.25, 0.25, 0.25], ["Ce", "4b", 0, 0, 0.5], ["Mn", "4d", 0.25, 0.25, 0.75], ["S", "8h", 0, 0.0281, 0.7437], ["S", "8i", 0.2404, 0.25, 0.507]], "relaxed_in": "r²SCAN", "starting_structure": "a calculated one from the Alexandria database"}, "ground_state": {"method": "r²SCAN", "program": "dft", "energy_above_hull_meV_per_atom": 33, "magnetic_order": "antiferromagnetic"}, "notes_on_the_results": {"notes": ["The fit is too poor for any of the figures below to be given as a value. Such a misfit comes from couplings of more than two spins, from orbitals that are filled differently in different orders, or from longer couplings than could be fitted.", "They are fitted to E = −Σ J e·e over pairs of unit vectors, so a positive J favours parallel spins. There are 3 couplings, out to 7.7 Å, which take in those of longer bonds. Of the couplings, 2 are too small to tell from none, and taken as none. The fit misses the energies by 0.89 meV per spin, where those energies span 2.5 meV per spin. The spins are Mn 5.0 μB, by the orders' net moments.", "The chief couplings in meV, each with the first atom's number of such neighbours: Mn–Mn +0.27 (4 at 6.83 Å).", "All of one atom's couplings add up to: Mn +1.06 meV.", "In the model this order is stable against every small turn, so no spiral, canting or other order lies lower.", "In a classical Monte Carlo (UppASD) it orders at 1.8 K, against 4.1 K in mean field. In one direction its order has next to no stiffness, since its layers or chains are hardly coupled or since couplings cancel, and a lone layer or chain of such spins never quite orders. So the Monte Carlo's figure is only an estimate: the temperature at which the order spreads across the finite sample that was simulated, or across one of its layers. Whether and where the real crystal orders would depend on its anisotropy and on quantum fluctuations, which are left out. The Curie–Weiss temperature is +4.1 K for these classical spins.", "Magnons, by UppASD's linear spin-wave theory without anisotropy: their band is 0.85 meV wide, and a softer mode lies below the long waves, so no speed is given for them.", "The remaining notes are on the crystal's structure and ground state.", "Without a U, the gap in r²SCAN of a compound with moments on an open d shell can be several times too narrow.", "Its Ce comes out tetravalent, with no moment, which is doubtful in a compound without N, O, F or Cl: in our tests Ce was trivalent in all 30 such compounds that had a gap and a measured structure, though most of their formulas ask for that. So the real crystal, if it exists, may have moments on Ce, and then a narrower gap or none, whatever the method's usual error."]}, "run_times": {"this_property": ["r²SCAN single point, 9 runs (spin-polarised): from 8 s (16 atoms, 72 k-points) to 21 s (32 atoms, 30 k-points) on 16 vCPUs, summing to 2.3 min.", "r²SCAN single point (16 atoms, 72 k-points, spin-polarised): 14 s on 4 vCPUs (AMD EPYC).", "UppASD, classical Heisenberg Monte Carlo temperature scan with the model's ground state and spin waves (4 spins and 8 couplings per cell, supercells of some thousands of spins): 46 s on 16 vCPUs (AMD EPYC).", "Together these used 51 vCPU-minutes."]}}